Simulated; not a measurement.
{"formula": "La2RhPt3Sb4", "space_group": "P-4m2", "property": "Bader charges", "method": {"name": "r²SCAN, with Bader's analysis of the density", "program": "our DFT code", "known_error": "In our tests on over 100 crystals, our DFT code's and VASP's mean charges of an element differed by 0.01 e in the median, and by about 0.3 e at most, in perchlorates, where our DFT code's match a calculation with all the electrons."}, "notes": ["Sites are numbered by element in the order of the structure's list, and are given only where an element's atoms differ by 0.05 e or more.", "A Bader charge is not an oxidation state: in a salt it's usually smaller, and in an alloy it also counts how the atoms share the space.", "Our own script averages the atoms' charges, and gives any maximum of the density on a bond between two like atoms of a non-metal or metalloid to those atoms.", "Electrons between the atoms, as in an electride, count as an atom's unless the density has a maximum there.", "The values leave out spin–orbit coupling."], "values": {"mean_charges_e": {"La": 1.64, "Rh": -0.73, "Pt": -1.18, "Sb": 0.25}, "charges_of_unlike_sites_e": {"Pt1": -1.06, "Pt2": -1.24, "Sb1": 0.31, "Sb2": 0.33, "Sb3": 0.17}, "mean_basin_volumes_Å3": {"La": 22.9, "Rh": 21.0, "Pt": 24.5, "Sb": 21.9}}, "structure": {"cell": {"a": 4.663, "c": 10.468}, "sites": [["La", "2g", 0, 0.5, 0.2377], ["Rh", "1a", 0, 0, 0], ["Pt", "1b", 0.5, 0.5, 0], ["Pt", "2g", 0, 0.5, 0.6251], ["Sb", "1c", 0.5, 0.5, 0.5], ["Sb", "1d", 0, 0, 0.5], ["Sb", "2g", 0, 0.5, 0.8747]], "relaxed_in": "r²SCAN", "starting_structure": "a calculated one from the Alexandria database"}, "ground_state": {"method": "r²SCAN", "program": "our DFT code", "energy_above_hull_meV_per_atom": 49, "magnetic_order": "none"}, "run_times": {"this_property": ["Our DFT code, r²SCAN single point with Bader charges (10 atoms, 384 k-points): 55 s on 4 vCPUs (AMD EPYC)."]}}